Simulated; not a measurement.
{"material": "amorphous Lu₀.₉Ca₀.₁O₁.₄₅ on 4H-SiC", "family": "amorphous insulators on GaN and silicon carbide", "design": {"channel": "4H-SiC", "host": "Lu", "guest": "Ca", "share": 0.1, "nitrogen": 0}, "what": "one periodic stack of amorphous Lu₀.₉Ca₀.₁O₁.₄₅ and 4H-SiC(0001), with two interfaces", "formula": "Ca4Lu34C120H24O67Si120", "method": "Quenched from the melt with the learned potential PET-MAD, and partly relaxed in r²SCAN with the channel's inner planes held. The barriers use this stack's line-up, HSE06 edges for the channel, and dielectric-dependent PBE0 edges for the vibrating glass. The channel is two mirrored halves, whose backs are capped with hydrogen and face each other across a gap.", "check_against_measurements": {"summary": "Barriers for holes were compared with 18 photoemission values from three groups, mostly of simple oxides on GaN. A change of insulator within one group's values was 0.63 eV off, against 1.03 eV for predicting no change, but among the metal oxides alone it was hardly better than predicting no change. Barriers for electrons failed the same check (1.6 eV off, no better than no change), and oxynitrides, the interface's own dipole and the other properties are unchecked.", "properties": {"barrier for holes": {"bar": "missed, with an error in a change of 0.63 eV, where 0.5 was allowed and predicting no change gives 1.03", "least_change_taken_as_resolved": "0.65 eV"}}, "failed": {"barrier for electrons": "an error in a change of 1.63 eV, against a bar of 0.50 and 1.60 for predicting no change"}}, "known_limit": "Against 12 measured cases on GaN and SiC, ten of this method's conduction edges were within about 0.8 eV, as often high as low. MgO's was about 3 eV too low, and that of an oxide of Al and Ti 1.5 eV too high. So a change in the barrier for electrons between insulators was no better than predicting none.", "caveats": ["By our own rule, a cell is partly crystallised if its cations' strongest Bragg peak is over half a perfect crystal's. Glassy ones have 0.15 to 0.4 of it, and some lie between.", "The hybrid's gaps of these glasses can miss those of real films by about 2 eV either way. Silica's is 9.9 eV against a measured 8.9 (Afanas'ev and Stesmans, 2000), and MgO's barriers on GaN are 2.3 eV for holes and 0.1 for electrons, against a measured 1.2 and 2.8 (Supardan and colleagues, 2019)."], "quench_ps": 13.8, "partly_crystallised": false, "strongest_bragg_peak_of_the_cations": 0.368, "barriers_ev": {"electrons": -0.422, "holes": 2.823}, "r2scan_gap_at_one_k_point_ev": 1.774, "largest_force_left_ev_angstrom": 0.06, "structure_from_learned_potential": {"lattice_angstrom": [[9.228, 5.328, 0.0], [-9.228, 5.328, 0.0], [0.0, 0.0, 44.733]], "sites_fractional": [["Si", 0.9885, 0.4963, 0.6128], ["Si", 0.1594, 0.8294, 0.6143], ["Si", 0.9974, 0.0039, 0.6155], ["Si", 0.1641, 0.3355, 0.613], ["Si", 0.3253, 0.6646, 0.6115], ["Si", 0.3271, 0.1649, 0.6128], ["Si", 0.4968, 0.5032, 0.6103], ["Si", 0.6606, 0.8329, 0.6134], ["Si", 0.4968, 0.0011, 0.6122], ["Si", 0.6572, 0.3336, 0.6123], ["Si", 0.8284, 0.6672, 0.6144], ["Si", 0.8283, 0.1702, 0.6147], ["C", 0.158, 0.6639, 0.5987], ["C", 0.3278, 0.9977, 0.5992], ["C", 0.162, 0.1665, 0.5993], ["C", 0.3291, 0.5005, 0.5976], ["C", 0.4956, 0.833, 0.5986], ["C", 0.4925, 0.3327, 0.598], ["C", 0.6648, 0.6699, 0.5984], ["C", 0.8291, 0.0021, 0.6007], ["C", 0.6638, 0.1687, 0.5989], ["C", 0.8255, 0.5001, 0.5986], ["C", 0.9962, 0.8357, 0.6003], ["C", 0.9949, 0.3324, 0.5992], ["Si", 0.1648, 0.6662, 0.5565], ["Si", 0.332, 0.9993, 0.5567], ["Si", 0.1655, 0.1661, 0.5568], ["Si", 0.3323, 0.4998, 0.5559], ["Si", 0.4995, 0.8333, 0.5564], ["Si", 0.4987, 0.333, 0.5561], ["Si", 0.667, 0.6678, 0.5563], ["Si", 0.8329, 0.0006, 0.5573], ["Si", 0.6669, 0.1673, 0.5566], ["Si", 0.8321, 0.5003, 0.5566], ["Si", 0.9995, 0.8341, 0.5574], ["Si", 0.9988, 0.3328, 0.5567], ["C", 0.1667, 0.5, 0.5424], ["C", 0.3333, 0.8333, 0.5424], ["C", 0.1667, 1.0, 0.5424], ["C", 0.3333, 0.3333, 0.5424], ["C", 0.5, 0.6667, 0.5424], ["C", 0.5, 0.1667, 0.5424], ["C", 0.6667, 0.5, 0.5424], ["C", 0.8333, 0.8333, 0.5424], ["C", 0.6667, 1.0, 0.5424], ["C", 0.8333, 0.3333, 0.5424], ["C", 0.0, 0.6667, 0.5424], ["C", 0.0, 0.1667, 0.5424], ["Si", 0.1667, 0.5, 0.5], ["Si", 0.3333, 0.8333, 0.5], ["Si", 0.1667, 1.0, 0.5], ["Si", 0.3333, 0.3333, 0.5], ["Si", 0.5, 0.6667, 0.5], ["Si", 0.5, 0.1667, 0.5], ["Si", 0.6667, 0.5, 0.5], ["Si", 0.8333, 0.8333, 0.5], ["Si", 0.6667, 1.0, 0.5], ["Si", 0.8333, 0.3333, 0.5], ["Si", 0.0, 0.6667, 0.5], ["Si", 0.0, 0.1667, 0.5], ["C", 0.1667, 0.6667, 0.4859], ["C", 0.3333, 0.0, 0.4859], ["C", 0.1667, 0.1667, 0.4859], ["C", 0.3333, 0.5, 0.4859], ["C", 0.5, 0.8333, 0.4859], ["C", 0.5, 0.3333, 0.4859], ["C", 0.6667, 0.6667, 0.4859], ["C", 0.8333, 0.0, 0.4859], ["C", 0.6667, 0.1667, 0.4859], ["C", 0.8333, 0.5, 0.4859], ["C", 0.0, 0.8333, 0.4859], ["C", 0.0, 0.3333, 0.4859], ["Si", 0.1667, 0.6667, 0.4437], ["Si", 0.3333, 0.0, 0.4437], ["Si", 0.1667, 0.1667, 0.4437], ["Si", 0.3333, 0.5, 0.4437], ["Si", 0.5, 0.8333, 0.4437], ["Si", 0.5, 0.3333, 0.4437], ["Si", 0.6667, 0.6667, 0.4437], ["Si", 0.8333, 0.0, 0.4437], ["Si", 0.6667, 0.1667, 0.4437], ["Si", 0.8333, 0.5, 0.4437], ["Si", 0.0, 0.8333, 0.4437], ["Si", 0.0, 0.3333, 0.4437], ["C", 1.0, 0.5, 0.4298], ["C", 0.1667, 0.8333, 0.4298], ["C", 0.0, 0.0, 0.4298], ["C", 0.1667, 0.3333, 0.4298], ["C", 0.3333, 0.6667, 0.4298], ["C", 0.3333, 0.1667, 0.4298], ["C", 0.5, 0.5, 0.4298], ["C", 0.6667, 0.8333, 0.4298], ["C", 0.5, 1.0, 0.4298], ["C", 0.6667, 0.3333, 0.4298], ["C", 0.8333, 0.6667, 0.4298], ["C", 0.8333, 0.1667, 0.4298], ["Si", 1.0, 0.5, 0.3875], ["Si", 0.1667, 0.8333, 0.3875], ["Si", 0.0, 0.0, 0.3875], ["Si", 0.1667, 0.3333, 0.3875], ["Si", 0.3333, 0.6667, 0.3875], ["Si", 0.3333, 0.1667, 0.3875], ["Si", 0.5, 0.5, 0.3875], ["Si", 0.6667, 0.8333, 0.3875], ["Si", 0.5, 1.0, 0.3875], ["Si", 0.6667, 0.3333, 0.3875], ["Si", 0.8333, 0.6667, 0.3875], ["Si", 0.8333, 0.1667, 0.3875], ["C", 0.1667, 0.6667, 0.3734], ["C", 0.3333, 0.0, 0.3734], ["C", 0.1667, 0.1667, 0.3734], ["C", 0.3333, 0.5, 0.3734], ["C", 0.5, 0.8333, 0.3734], ["C", 0.5, 0.3333, 0.3734], ["C", 0.6667, 0.6667, 0.3734], ["C", 0.8333, 0.0, 0.3734], ["C", 0.6667, 0.1667, 0.3734], ["C", 0.8333, 0.5, 0.3734], ["C", 0.0, 0.8333, 0.3734], ["C", 0.0, 0.3333, 0.3734], ["H", 0.1667, 0.6667, 0.3495], ["H", 0.3333, 0.0, 0.3495], ["H", 0.1667, 0.1667, 0.3495], ["H", 0.3333, 0.5, 0.3495], ["H", 0.5, 0.8333, 0.3495], ["H", 0.5, 0.3333, 0.3495], ["H", 0.6667, 0.6667, 0.3495], ["H", 0.8333, 0.0, 0.3495], ["H", 0.6667, 0.1667, 0.3495], ["H", 0.8333, 0.5, 0.3495], ["H", 0.0, 0.8333, 0.3495], ["H", 0.0, 0.3333, 0.3495], ["Si", 0.0077, 0.5017, 0.9993], ["Si", 0.1728, 0.8326, 0.9999], ["Si", 0.002, 0.0018, 0.9997], ["Si", 0.1703, 0.3344, 0.0011], ["Si", 0.335, 0.6691, 0.0018], ["Si", 0.3329, 0.1655, 0.9991], ["Si", 0.5078, 0.5061, 0.9985], ["Si", 0.6692, 0.8384, 0.0012], ["Si", 0.5034, 0.0034, 0.0012], ["Si", 0.6743, 0.3376, 0.9987], ["Si", 0.8371, 0.6685, 0.0002], ["Si", 0.843, 0.171, 0.0016], ["C", 0.1695, 0.6681, 0.0151], ["C", 0.3362, 0.0021, 0.0142], ["C", 0.169, 0.1669, 0.0141], ["C", 0.3391, 0.5022, 0.0137], ["C", 0.5021, 0.8366, 0.0148], ["C", 0.5033, 0.3353, 0.012], ["C", 0.6703, 0.6702, 0.014], ["C", 0.837, 0.0014, 0.0149], ["C", 0.6719, 0.1701, 0.0136], ["C", 0.838, 0.5017, 0.0136], ["C", 0.0051, 0.8355, 0.0133], ["C", 0.0062, 0.3367, 0.0151], ["Si", 0.1667, 0.6668, 0.0566], ["Si", 0.3335, 0.0003, 0.0564], ["Si", 0.167, 0.1664, 0.0563], ["Si", 0.3345, 0.5002, 0.0562], ["Si", 0.5002, 0.834, 0.0568], ["Si", 0.5005, 0.3338, 0.0554], ["Si", 0.667, 0.6669, 0.0562], ["Si", 0.8342, 0.0001, 0.0567], ["Si", 0.6675, 0.1677, 0.0562], ["Si", 0.834, 0.5, 0.0559], ["Si", 0.001, 0.8337, 0.0559], ["Si", 0.0011, 0.3342, 0.0567], ["C", 0.1667, 0.5, 0.0702], ["C", 0.3333, 0.8333, 0.0702], ["C", 0.1667, 1.0, 0.0702], ["C", 0.3333, 0.3333, 0.0702], ["C", 0.5, 0.6667, 0.0702], ["C", 0.5, 0.1667, 0.0702], ["C", 0.6667, 0.5, 0.0702], ["C", 0.8333, 0.8333, 0.0702], ["C", 0.6667, 1.0, 0.0702], ["C", 0.8333, 0.3333, 0.0702], ["C", 0.0, 0.6667, 0.0702], ["C", 0.0, 0.1667, 0.0702], ["Si", 0.1667, 0.5, 0.1126], ["Si", 0.3333, 0.8333, 0.1126], ["Si", 0.1667, 1.0, 0.1126], ["Si", 0.3333, 0.3333, 0.1126], ["Si", 0.5, 0.6667, 0.1126], ["Si", 0.5, 0.1667, 0.1126], ["Si", 0.6667, 0.5, 0.1126], ["Si", 0.8333, 0.8333, 0.1126], ["Si", 0.6667, 1.0, 0.1126], ["Si", 0.8333, 0.3333, 0.1126], ["Si", 0.0, 0.6667, 0.1126], ["Si", 0.0, 0.1667, 0.1126], ["C", 0.1667, 0.6667, 0.1267], ["C", 0.3333, 0.0, 0.1267], ["C", 0.1667, 0.1667, 0.1267], ["C", 0.3333, 0.5, 0.1267], ["C", 0.5, 0.8333, 0.1267], ["C", 0.5, 0.3333, 0.1267], ["C", 0.6667, 0.6667, 0.1267], ["C", 0.8333, 0.0, 0.1267], ["C", 0.6667, 0.1667, 0.1267], ["C", 0.8333, 0.5, 0.1267], ["C", 0.0, 0.8333, 0.1267], ["C", 0.0, 0.3333, 0.1267], ["Si", 0.1667, 0.6667, 0.1689], ["Si", 0.3333, 0.0, 0.1689], ["Si", 0.1667, 0.1667, 0.1689], ["Si", 0.3333, 0.5, 0.1689], ["Si", 0.5, 0.8333, 0.1689], ["Si", 0.5, 0.3333, 0.1689], ["Si", 0.6667, 0.6667, 0.1689], ["Si", 0.8333, 0.0, 0.1689], ["Si", 0.6667, 0.1667, 0.1689], ["Si", 0.8333, 0.5, 0.1689], ["Si", 0.0, 0.8333, 0.1689], ["Si", 0.0, 0.3333, 0.1689], ["C", 1.0, 0.5, 0.1828], ["C", 0.1667, 0.8333, 0.1828], ["C", 0.0, 0.0, 0.1828], ["C", 0.1667, 0.3333, 0.1828], ["C", 0.3333, 0.6667, 0.1828], ["C", 0.3333, 0.1667, 0.1828], ["C", 0.5, 0.5, 0.1828], ["C", 0.6667, 0.8333, 0.1828], ["C", 0.5, 1.0, 0.1828], ["C", 0.6667, 0.3333, 0.1828], ["C", 0.8333, 0.6667, 0.1828], ["C", 0.8333, 0.1667, 0.1828], ["Si", 1.0, 0.5, 0.2251], ["Si", 0.1667, 0.8333, 0.2251], ["Si", 0.0, 0.0, 0.2251], ["Si", 0.1667, 0.3333, 0.2251], ["Si", 0.3333, 0.6667, 0.2251], ["Si", 0.3333, 0.1667, 0.2251], ["Si", 0.5, 0.5, 0.2251], ["Si", 0.6667, 0.8333, 0.2251], ["Si", 0.5, 1.0, 0.2251], ["Si", 0.6667, 0.3333, 0.2251], ["Si", 0.8333, 0.6667, 0.2251], ["Si", 0.8333, 0.1667, 0.2251], ["C", 0.1667, 0.6667, 0.2392], ["C", 0.3333, 0.0, 0.2392], ["C", 0.1667, 0.1667, 0.2392], ["C", 0.3333, 0.5, 0.2392], ["C", 0.5, 0.8333, 0.2392], ["C", 0.5, 0.3333, 0.2392], ["C", 0.6667, 0.6667, 0.2392], ["C", 0.8333, 0.0, 0.2392], ["C", 0.6667, 0.1667, 0.2392], ["C", 0.8333, 0.5, 0.2392], ["C", 0.0, 0.8333, 0.2392], ["C", 0.0, 0.3333, 0.2392], ["H", 0.1667, 0.6667, 0.2632], ["H", 0.3333, 0.0, 0.2632], ["H", 0.1667, 0.1667, 0.2632], ["H", 0.3333, 0.5, 0.2632], ["H", 0.5, 0.8333, 0.2632], ["H", 0.5, 0.3333, 0.2632], ["H", 0.6667, 0.6667, 0.2632], ["H", 0.8333, 0.0, 0.2632], ["H", 0.6667, 0.1667, 0.2632], ["H", 0.8333, 0.5, 0.2632], ["H", 0.0, 0.8333, 0.2632], ["H", 0.0, 0.3333, 0.2632], ["O", 0.9287, 0.765, 0.9103], ["O", 0.9344, 0.7965, 0.7214], ["O", 0.8234, 0.1773, 0.6529], ["O", 0.1115, 0.0806, 0.9014], ["O", 0.351, 0.4384, 0.701], ["O", 0.2391, 0.8778, 0.899], ["O", 0.6783, 0.3376, 0.9613], ["O", 0.8102, 0.4968, 0.7635], ["Lu", 0.7714, 0.0857, 0.8671], ["Lu", 0.0996, 0.721, 0.8648], ["O", 0.6486, 0.4184, 0.7063], ["Lu", 0.4607, 0.6413, 0.6781], ["Lu", 0.475, 0.6626, 0.8639], ["O", 0.3254, 0.1509, 0.9621], ["O", 0.3278, 0.1629, 0.6496], ["Lu", 0.5367, 0.2422, 0.7381], ["Lu", 0.8735, 0.8593, 0.874], ["O", 0.8676, 0.2712, 0.775], ["Lu", 0.0286, 0.1905, 0.9304], ["O", 0.4435, 0.7046, 0.9104], ["O", 0.0028, 0.0075, 0.9629], ["Lu", 0.462, 0.3464, 0.6757], ["O", 0.534, 0.0338, 0.9071], ["O", 0.9879, 0.1666, 0.8503], ["Lu", 0.8351, 0.827, 0.6809], ["Lu", 0.7047, 0.6015, 0.7375], ["O", 0.2401, 0.5579, 0.7581], ["Lu", 0.2547, 0.6629, 0.8086], ["O", 0.7033, 0.6774, 0.7842], ["Ca", 0.1421, 0.6293, 0.6772], ["Lu", 0.4207, 0.0487, 0.8666], ["O", 0.6579, 0.1614, 0.7117], ["Lu", 0.7924, 0.3573, 0.6818], ["O", 0.4604, 0.664, 0.8129], ["O", 0.6931, 0.4677, 0.8227], ["Lu", 0.5023, 0.1932, 0.9357], ["O", 0.1894, 0.833, 0.9633], ["Lu", 0.8272, 0.092, 0.7476], ["Lu", 0.6996, 0.0354, 0.9362], ["O", 0.9648, 0.7869, 0.8409], ["Lu", 0.0187, 0.2106, 0.6816], ["O", 0.157, 0.8184, 0.6509], ["O", 0.2262, 0.6049, 0.8571], ["Ca", 0.038, 0.3958, 0.8728], ["O", 0.025, 0.5678, 0.8054], ["Lu", 0.7157, 0.7275, 0.9333], ["Lu", 0.4857, 0.4738, 0.8034], ["Lu", 0.6627, 0.4592, 0.869], ["O", 0.9663, 0.4832, 0.649], ["O", 0.0196, 0.5022, 0.9637], ["Lu", 0.3361, 0.5109, 0.9381], ["O", 0.6532, 0.8298, 0.651], ["O", 0.5178, 0.5228, 0.961], ["O", 0.2524, 0.332, 0.795], ["O", 0.3261, 0.1135, 0.7195], ["O", 0.8321, 0.6678, 0.9639], ["O", 0.3011, 0.8301, 0.7745], ["Lu", 0.6806, 0.8483, 0.8001], ["O", 0.3179, 0.6573, 0.6476], ["O", 0.6658, 0.8501, 0.9646], ["O", 0.5054, 0.0076, 0.6485], ["O", 0.6188, 0.9226, 0.7625], ["Lu", 0.1061, 0.929, 0.9322], ["Lu", 0.7215, 0.2947, 0.8038], ["O", 0.3325, 0.6717, 0.9653], ["Lu", 0.0865, 0.13, 0.8098], ["O", 0.4499, 0.4535, 0.8531], ["O", 0.6381, 0.3304, 0.6487], ["O", 0.9877, 0.4126, 0.7091], ["Lu", 0.996, 0.4725, 0.7559], ["Ca", 0.8863, 0.5278, 0.9325], ["O", 0.4089, 0.8158, 0.7], ["O", 0.2827, 0.1179, 0.84], ["O", 0.8646, 0.2196, 0.9059], ["Lu", 0.3215, 0.0064, 0.7994], ["Lu", 0.4159, 0.7768, 0.7453], ["O", 0.9006, 0.514, 0.88], ["Lu", 0.8788, 0.6515, 0.8018], ["O", 0.8247, 0.6714, 0.6505], ["O", 0.6691, 0.6462, 0.887], ["O", 0.8326, 0.0205, 0.7021], ["Lu", 0.2743, 0.2557, 0.8739], ["O", 0.6448, 0.1653, 0.8452], ["O", 0.5048, 0.0074, 0.9637], ["O", 0.6879, 0.8694, 0.8495], ["Lu", 0.1043, 0.9992, 0.7368], ["O", 0.5011, 0.5131, 0.647], ["O", 0.3052, 0.8673, 0.8363], ["Lu", 0.2735, 0.3798, 0.7453], ["O", 0.135, 0.9912, 0.782], ["O", 0.7903, 0.9419, 0.9088], ["Ca", 0.3288, 0.9862, 0.6772], ["O", 0.1647, 0.3374, 0.6491], ["O", 0.8597, 0.1721, 0.9655], ["Lu", 0.3581, 0.829, 0.9317], ["O", 0.0773, 0.1841, 0.7315], ["O", 0.8889, 0.0157, 0.7861], ["O", 0.9932, 0.0157, 0.6528], ["O", 0.201, 0.3723, 0.9033], ["O", 0.4912, 0.4204, 0.7561], ["O", 0.1749, 0.3334, 0.9645], ["Lu", 0.6377, 0.9921, 0.6816], ["O", 0.5225, 0.1808, 0.7839], ["O", 0.4761, 0.2628, 0.8924], ["O", 0.6338, 0.716, 0.7093]]}, "structure_after_r2scan": {"lattice_angstrom": [[9.228, 5.328, 0.0], [-9.228, 5.328, 0.0], [0.0, 0.0, 44.733]], "sites_fractional": [["Si", 0.9887, 0.4951, 0.6125], ["Si", 0.1592, 0.828, 0.6139], ["Si", 0.9971, 0.0026, 0.6148], ["Si", 0.1637, 0.3343, 0.6127], ["Si", 0.3254, 0.6635, 0.6113], ["Si", 0.327, 0.1636, 0.6125], ["Si", 0.4965, 0.5011, 0.6099], ["Si", 0.6596, 0.8306, 0.6128], ["Si", 0.4961, 0.9997, 0.6118], ["Si", 0.6579, 0.3323, 0.6118], ["Si", 0.8281, 0.6657, 0.6138], ["Si", 0.828, 0.1684, 0.6142], ["C", 0.1581, 0.6626, 0.5986], ["C", 0.3275, 0.9968, 0.5991], ["C", 0.1621, 0.1658, 0.5991], ["C", 0.329, 0.4993, 0.5976], ["C", 0.4951, 0.8319, 0.5985], ["C", 0.4929, 0.3313, 0.5979], ["C", 0.6641, 0.668, 0.5982], ["C", 0.8284, 0.0003, 0.6005], ["C", 0.6634, 0.1672, 0.5987], ["C", 0.8259, 0.499, 0.5985], ["C", 0.996, 0.8345, 0.6], ["C", 0.9947, 0.3313, 0.599], ["Si", 0.1647, 0.6658, 0.5565], ["Si", 0.3319, 0.9991, 0.5567], ["Si", 0.1656, 0.166, 0.5568], ["Si", 0.3322, 0.4996, 0.5559], ["Si", 0.4994, 0.833, 0.5563], ["Si", 0.4986, 0.3327, 0.556], ["Si", 0.6668, 0.6674, 0.5562], ["Si", 0.8327, 0.0002, 0.5572], ["Si", 0.6668, 0.167, 0.5565], ["Si", 0.8321, 0.5001, 0.5565], ["Si", 0.9995, 0.8339, 0.5572], ["Si", 0.9987, 0.3326, 0.5567], ["C", 0.1667, 0.5, 0.5424], ["C", 0.3333, 0.8333, 0.5424], ["C", 0.1667, 1.0, 0.5424], ["C", 0.3333, 0.3333, 0.5424], ["C", 0.5, 0.6667, 0.5424], ["C", 0.5, 0.1667, 0.5424], ["C", 0.6667, 0.5, 0.5424], ["C", 0.8333, 0.8333, 0.5424], ["C", 0.6667, 1.0, 0.5424], ["C", 0.8333, 0.3333, 0.5424], ["C", 0.0, 0.6667, 0.5424], ["C", 0.0, 0.1667, 0.5424], ["Si", 0.1667, 0.5, 0.5], ["Si", 0.3333, 0.8333, 0.5], ["Si", 0.1667, 1.0, 0.5], ["Si", 0.3333, 0.3333, 0.5], ["Si", 0.5, 0.6667, 0.5], ["Si", 0.5, 0.1667, 0.5], ["Si", 0.6667, 0.5, 0.5], ["Si", 0.8333, 0.8333, 0.5], ["Si", 0.6667, 1.0, 0.5], ["Si", 0.8333, 0.3333, 0.5], ["Si", 0.0, 0.6667, 0.5], ["Si", 0.0, 0.1667, 0.5], ["C", 0.1667, 0.6667, 0.4859], ["C", 0.3333, 0.0, 0.4859], ["C", 0.1667, 0.1667, 0.4859], ["C", 0.3333, 0.5, 0.4859], ["C", 0.5, 0.8333, 0.4859], ["C", 0.5, 0.3333, 0.4859], ["C", 0.6667, 0.6667, 0.4859], ["C", 0.8333, 0.0, 0.4859], ["C", 0.6667, 0.1667, 0.4859], ["C", 0.8333, 0.5, 0.4859], ["C", 0.0, 0.8333, 0.4859], ["C", 0.0, 0.3333, 0.4859], ["Si", 0.1667, 0.6667, 0.4437], ["Si", 0.3333, 0.0, 0.4437], ["Si", 0.1667, 0.1667, 0.4437], ["Si", 0.3333, 0.5, 0.4437], ["Si", 0.5, 0.8333, 0.4437], ["Si", 0.5, 0.3333, 0.4437], ["Si", 0.6667, 0.6667, 0.4437], ["Si", 0.8333, 0.0, 0.4437], ["Si", 0.6667, 0.1667, 0.4437], ["Si", 0.8333, 0.5, 0.4437], ["Si", 0.0, 0.8333, 0.4437], ["Si", 0.0, 0.3333, 0.4437], ["C", 1.0, 0.5, 0.4298], ["C", 0.1667, 0.8333, 0.4298], ["C", 0.0, 0.0, 0.4298], ["C", 0.1667, 0.3333, 0.4298], ["C", 0.3333, 0.6667, 0.4298], ["C", 0.3333, 0.1667, 0.4298], ["C", 0.5, 0.5, 0.4298], ["C", 0.6667, 0.8333, 0.4298], ["C", 0.5, 1.0, 0.4298], ["C", 0.6667, 0.3333, 0.4298], ["C", 0.8333, 0.6667, 0.4298], ["C", 0.8333, 0.1667, 0.4298], ["Si", 1.0, 0.5, 0.3875], ["Si", 0.1667, 0.8333, 0.3875], ["Si", 0.0, 0.0, 0.3875], ["Si", 0.1667, 0.3333, 0.3875], ["Si", 0.3333, 0.6667, 0.3875], ["Si", 0.3333, 0.1667, 0.3875], ["Si", 0.5, 0.5, 0.3875], ["Si", 0.6667, 0.8333, 0.3875], ["Si", 0.5, 1.0, 0.3875], ["Si", 0.6667, 0.3333, 0.3875], ["Si", 0.8333, 0.6667, 0.3875], ["Si", 0.8333, 0.1667, 0.3875], ["C", 0.1667, 0.6667, 0.3734], ["C", 0.3333, 0.0, 0.3734], ["C", 0.1667, 0.1667, 0.3734], ["C", 0.3333, 0.5, 0.3734], ["C", 0.5, 0.8333, 0.3734], ["C", 0.5, 0.3333, 0.3734], ["C", 0.6667, 0.6667, 0.3734], ["C", 0.8333, 0.0, 0.3734], ["C", 0.6667, 0.1667, 0.3734], ["C", 0.8333, 0.5, 0.3734], ["C", 0.0, 0.8333, 0.3734], ["C", 0.0, 0.3333, 0.3734], ["H", 0.1667, 0.6667, 0.3495], ["H", 0.3333, 0.0, 0.3495], ["H", 0.1667, 0.1667, 0.3495], ["H", 0.3333, 0.5, 0.3495], ["H", 0.5, 0.8333, 0.3495], ["H", 0.5, 0.3333, 0.3495], ["H", 0.6667, 0.6667, 0.3495], ["H", 0.8333, 0.0, 0.3495], ["H", 0.6667, 0.1667, 0.3495], ["H", 0.8333, 0.5, 0.3495], ["H", 0.0, 0.8333, 0.3495], ["H", 0.0, 0.3333, 0.3495], ["Si", 0.0082, 0.5008, 0.9987], ["Si", 0.1759, 0.8319, 0.0003], ["Si", 0.0034, 0.0, 0.9999], ["Si", 0.1713, 0.3337, 0.0008], ["Si", 0.3355, 0.6647, 0.0013], ["Si", 0.334, 0.1649, 0.9992], ["Si", 0.5089, 0.5036, 0.999], ["Si", 0.6697, 0.8343, 0.0009], ["Si", 0.5043, 0.0004, 0.0012], ["Si", 0.6734, 0.3352, 0.9987], ["Si", 0.8412, 0.6689, 0.9995], ["Si", 0.844, 0.1694, 0.001], ["C", 0.1707, 0.666, 0.0148], ["C", 0.3383, 0.0016, 0.0141], ["C", 0.1696, 0.1661, 0.0139], ["C", 0.3399, 0.4999, 0.0139], ["C", 0.5025, 0.8334, 0.0144], ["C", 0.504, 0.3334, 0.0123], ["C", 0.6732, 0.6686, 0.0137], ["C", 0.8373, 0.9995, 0.0145], ["C", 0.6729, 0.1683, 0.0132], ["C", 0.8383, 0.5006, 0.0129], ["C", 0.0075, 0.8347, 0.0133], ["C", 0.0065, 0.3357, 0.0146], ["Si", 0.1668, 0.6662, 0.0565], ["Si", 0.3339, 0.0002, 0.0563], ["Si", 0.167, 0.1663, 0.0562], ["Si", 0.3344, 0.4997, 0.0562], ["Si", 0.5001, 0.8333, 0.0566], ["Si", 0.5006, 0.3334, 0.0556], ["Si", 0.6677, 0.6668, 0.0561], ["Si", 0.8342, 0.9998, 0.0565], ["Si", 0.6678, 0.1673, 0.0561], ["Si", 0.834, 0.4999, 0.0557], ["Si", 0.0013, 0.8335, 0.0559], ["Si", 0.0012, 0.334, 0.0564], ["C", 0.1667, 0.5, 0.0702], ["C", 0.3333, 0.8333, 0.0702], ["C", 0.1667, 1.0, 0.0702], ["C", 0.3333, 0.3333, 0.0702], ["C", 0.5, 0.6667, 0.0702], ["C", 0.5, 0.1667, 0.0702], ["C", 0.6667, 0.5, 0.0702], ["C", 0.8333, 0.8333, 0.0702], ["C", 0.6667, 1.0, 0.0702], ["C", 0.8333, 0.3333, 0.0702], ["C", 0.0, 0.6667, 0.0702], ["C", 0.0, 0.1667, 0.0702], ["Si", 0.1667, 0.5, 0.1126], ["Si", 0.3333, 0.8333, 0.1126], ["Si", 0.1667, 1.0, 0.1126], ["Si", 0.3333, 0.3333, 0.1126], ["Si", 0.5, 0.6667, 0.1126], ["Si", 0.5, 0.1667, 0.1126], ["Si", 0.6667, 0.5, 0.1126], ["Si", 0.8333, 0.8333, 0.1126], ["Si", 0.6667, 1.0, 0.1126], ["Si", 0.8333, 0.3333, 0.1126], ["Si", 0.0, 0.6667, 0.1126], ["Si", 0.0, 0.1667, 0.1126], ["C", 0.1667, 0.6667, 0.1267], ["C", 0.3333, 0.0, 0.1267], ["C", 0.1667, 0.1667, 0.1267], ["C", 0.3333, 0.5, 0.1267], ["C", 0.5, 0.8333, 0.1267], ["C", 0.5, 0.3333, 0.1267], ["C", 0.6667, 0.6667, 0.1267], ["C", 0.8333, 0.0, 0.1267], ["C", 0.6667, 0.1667, 0.1267], ["C", 0.8333, 0.5, 0.1267], ["C", 0.0, 0.8333, 0.1267], ["C", 0.0, 0.3333, 0.1267], ["Si", 0.1667, 0.6667, 0.1689], ["Si", 0.3333, 0.0, 0.1689], ["Si", 0.1667, 0.1667, 0.1689], ["Si", 0.3333, 0.5, 0.1689], ["Si", 0.5, 0.8333, 0.1689], ["Si", 0.5, 0.3333, 0.1689], ["Si", 0.6667, 0.6667, 0.1689], ["Si", 0.8333, 0.0, 0.1689], ["Si", 0.6667, 0.1667, 0.1689], ["Si", 0.8333, 0.5, 0.1689], ["Si", 0.0, 0.8333, 0.1689], ["Si", 0.0, 0.3333, 0.1689], ["C", 1.0, 0.5, 0.1828], ["C", 0.1667, 0.8333, 0.1828], ["C", 0.0, 0.0, 0.1828], ["C", 0.1667, 0.3333, 0.1828], ["C", 0.3333, 0.6667, 0.1828], ["C", 0.3333, 0.1667, 0.1828], ["C", 0.5, 0.5, 0.1828], ["C", 0.6667, 0.8333, 0.1828], ["C", 0.5, 1.0, 0.1828], ["C", 0.6667, 0.3333, 0.1828], ["C", 0.8333, 0.6667, 0.1828], ["C", 0.8333, 0.1667, 0.1828], ["Si", 1.0, 0.5, 0.2251], ["Si", 0.1667, 0.8333, 0.2251], ["Si", 0.0, 0.0, 0.2251], ["Si", 0.1667, 0.3333, 0.2251], ["Si", 0.3333, 0.6667, 0.2251], ["Si", 0.3333, 0.1667, 0.2251], ["Si", 0.5, 0.5, 0.2251], ["Si", 0.6667, 0.8333, 0.2251], ["Si", 0.5, 1.0, 0.2251], ["Si", 0.6667, 0.3333, 0.2251], ["Si", 0.8333, 0.6667, 0.2251], ["Si", 0.8333, 0.1667, 0.2251], ["C", 0.1667, 0.6667, 0.2392], ["C", 0.3333, 0.0, 0.2392], ["C", 0.1667, 0.1667, 0.2392], ["C", 0.3333, 0.5, 0.2392], ["C", 0.5, 0.8333, 0.2392], ["C", 0.5, 0.3333, 0.2392], ["C", 0.6667, 0.6667, 0.2392], ["C", 0.8333, 0.0, 0.2392], ["C", 0.6667, 0.1667, 0.2392], ["C", 0.8333, 0.5, 0.2392], ["C", 0.0, 0.8333, 0.2392], ["C", 0.0, 0.3333, 0.2392], ["H", 0.1667, 0.6667, 0.2632], ["H", 0.3333, 0.0, 0.2632], ["H", 0.1667, 0.1667, 0.2632], ["H", 0.3333, 0.5, 0.2632], ["H", 0.5, 0.8333, 0.2632], ["H", 0.5, 0.3333, 0.2632], ["H", 0.6667, 0.6667, 0.2632], ["H", 0.8333, 0.0, 0.2632], ["H", 0.6667, 0.1667, 0.2632], ["H", 0.8333, 0.5, 0.2632], ["H", 0.0, 0.8333, 0.2632], ["H", 0.0, 0.3333, 0.2632], ["O", 0.9086, 0.7391, 0.9062], ["O", 0.9374, 0.8005, 0.7181], ["O", 0.8224, 0.1742, 0.6526], ["O", 0.1046, 0.0515, 0.9019], ["O", 0.3526, 0.431, 0.7008], ["O", 0.2232, 0.8452, 0.8988], ["O", 0.6742, 0.3316, 0.961], ["O", 0.8757, 0.5538, 0.7569], ["Lu", 0.7491, 0.0448, 0.8693], ["Lu", 0.0895, 0.6862, 0.8635], ["O", 0.6548, 0.4109, 0.7067], ["Lu", 0.4589, 0.6335, 0.6774], ["Lu", 0.4674, 0.6294, 0.8646], ["O", 0.3296, 0.1539, 0.9622], ["O", 0.3294, 0.1615, 0.6494], ["Lu", 0.5354, 0.2289, 0.7378], ["Lu", 0.9181, 0.8893, 0.8726], ["O", 0.8462, 0.2593, 0.7726], ["Lu", 0.035, 0.1797, 0.9315], ["O", 0.4266, 0.6893, 0.9084], ["O", 0.0042, 0.0013, 0.9628], ["Lu", 0.4683, 0.3427, 0.6752], ["O", 0.5342, 0.0106, 0.9064], ["O", 0.9727, 0.1161, 0.8509], ["Lu", 0.8353, 0.8277, 0.6791], ["Lu", 0.7174, 0.6006, 0.7359], ["O", 0.2441, 0.5365, 0.7588], ["Lu", 0.258, 0.6386, 0.8083], ["O", 0.7083, 0.6596, 0.7841], ["Ca", 0.1429, 0.6281, 0.6767], ["Lu", 0.405, 0.011, 0.8678], ["O", 0.6529, 0.1513, 0.7109], ["Lu", 0.7946, 0.3488, 0.6809], ["O", 0.465, 0.6422, 0.8126], ["O", 0.6955, 0.4433, 0.8216], ["Lu", 0.4994, 0.1768, 0.9368], ["O", 0.195, 0.8313, 0.9636], ["Lu", 0.8255, 0.0786, 0.7475], ["Lu", 0.7007, 0.0196, 0.9369], ["O", 0.9709, 0.7744, 0.8405], ["Lu", 0.0199, 0.21, 0.6816], ["O", 0.1575, 0.8163, 0.6504], ["O", 0.2244, 0.5718, 0.8561], ["Ca", 0.0342, 0.3629, 0.8714], ["O", 0.0255, 0.5428, 0.8081], ["Lu", 0.7093, 0.7091, 0.932], ["Lu", 0.4932, 0.4546, 0.8023], ["Lu", 0.653, 0.4334, 0.8698], ["O", 0.9675, 0.4821, 0.6489], ["O", 0.0175, 0.5031, 0.963], ["Lu", 0.3454, 0.5013, 0.9368], ["O", 0.6505, 0.8242, 0.6506], ["O", 0.5221, 0.5189, 0.9619], ["O", 0.2574, 0.3017, 0.7936], ["O", 0.325, 0.111, 0.7194], ["O", 0.851, 0.6774, 0.9626], ["O", 0.3088, 0.8087, 0.774], ["Lu", 0.6885, 0.8302, 0.8009], ["O", 0.319, 0.6566, 0.6475], ["O", 0.6653, 0.8385, 0.9642], ["O", 0.5029, 0.004, 0.6483], ["O", 0.6221, 0.9077, 0.7642], ["Lu", 0.0771, 0.8875, 0.9337], ["Lu", 0.7087, 0.2577, 0.8068], ["O", 0.3345, 0.6594, 0.9648], ["Lu", 0.0928, 0.1034, 0.8097], ["O", 0.4469, 0.4209, 0.8505], ["O", 0.6409, 0.3283, 0.6484], ["O", 0.9905, 0.3943, 0.7081], ["Lu", 0.0031, 0.4584, 0.7547], ["Ca", 0.8719, 0.5045, 0.9322], ["O", 0.4089, 0.8068, 0.7007], ["O", 0.2688, 0.0847, 0.8407], ["O", 0.8674, 0.1946, 0.9049], ["Lu", 0.3214, 0.9794, 0.7991], ["Lu", 0.426, 0.7554, 0.7447], ["O", 0.8911, 0.4834, 0.8789], ["Lu", 0.8875, 0.6347, 0.8014], ["O", 0.8233, 0.6689, 0.6499], ["O", 0.6024, 0.5647, 0.8962], ["O", 0.8299, 0.0171, 0.7016], ["Lu", 0.2813, 0.2328, 0.8748], ["O", 0.6233, 0.1148, 0.844], ["O", 0.5071, 0.0015, 0.9633], ["O", 0.6913, 0.8343, 0.8505], ["Lu", 0.1026, 0.9896, 0.7368], ["O", 0.5002, 0.5072, 0.6467], ["O", 0.3, 0.8371, 0.8359], ["Lu", 0.2788, 0.3616, 0.7448], ["O", 0.1333, 0.9615, 0.7816], ["O", 0.7776, 0.914, 0.9074], ["Ca", 0.3265, 0.9827, 0.6767], ["O", 0.1634, 0.3363, 0.6489], ["O", 0.8605, 0.1686, 0.9647], ["Lu", 0.3537, 0.8149, 0.9321], ["O", 0.0759, 0.1739, 0.7317], ["O", 0.896, 0.003, 0.7851], ["O", 0.9924, 0.014, 0.6521], ["O", 0.2051, 0.3501, 0.9025], ["O", 0.5019, 0.4102, 0.7552], ["O", 0.1772, 0.3336, 0.9641], ["Lu", 0.6335, 0.985, 0.681], ["O", 0.5172, 0.165, 0.7839], ["O", 0.4726, 0.2314, 0.8914], ["O", 0.6315, 0.7106, 0.7096]]}, "definitions": "The barrier for holes is the channel's valence edge less the insulator's, and that for electrons is the insulator's conduction edge less the channel's. By our own rule, the glass's valence edge passes over one filled level for every 20 anions, which in oxides usually puts it 0.2 to 0.7 eV under the highest, and with nitrogen can put it further. Its conduction edge passes over up to as many empty levels that are spread over fewer than ten atoms.", "run_times": ["r²SCAN and HSE06 on the channel's crystal (8 atoms): 8 s on 16 vCPUs (Intel Xeon).", "melt, quench and vibrations of the glass with PET-MAD, 6 runs (98 atoms): 849 to 3,425 s each on 4 vCPUs (AMD EPYC, Intel Xeon).", "r²SCAN relaxation of the glass in the DFT code, 6 runs (98 atoms): 200 to 2,115 s each on 16 vCPUs (AMD EPYC, Intel Xeon).", "levels of the glass in the DFT code, once with HSE06 and twice with dielectric-dependent PBE0, 6 runs (98 atoms): 679 to 1,018 s each on 16 vCPUs (AMD EPYC, Intel Xeon).", "melt and quench of the insulator on the channel with PET-MAD, 10 runs (273 atoms): 646 to 12,651 s each on 16 vCPUs (AMD EPYC, Intel Xeon).", "r²SCAN relaxation of the stack in the DFT code, 10 runs (369 atoms): 258 to 908 s each on 16 vCPUs (AMD EPYC, Intel Xeon)."]}